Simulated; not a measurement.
{"formula": "Ta2Tc", "space_group": "I4/mmm", "property": "plasma frequency and Fermi velocity", "method": {"name": "r²SCAN", "program": "The DFT code and BoltzTraP2 26.3.1", "known_error": "In our tests on 28 metals, its plasma frequencies missed the measured ones by 13% in the median and were mostly too high, most of all in the magnets Fe and FeSn, at 1.7 and 2.6 times the measured."}, "notes": ["BoltzTraP2 interpolated the bands from 330 irreducible k-points. The sums over the Fermi surface are at 300 K, without spin–orbit coupling. The plasma frequency is Drude's, unscreened. All electrons are taken to have one mean free path λ, which isn't calculated. Correlations that make electrons heavier are left out."], "values": {"plasma_frequency_eV": 5.78, "rms_fermi_velocity_1e5_m_per_s": 7.93, "resistivity_times_mean_free_path_1e-16_ohm_m2": 12.0, "lowest_plasma_frequency_eV": 4.39, "highest_plasma_frequency_eV": 6.37, "resistivity_times_mean_free_path_along_best_axis_1e-16_ohm_m2": 9.95, "resistivity_times_mean_free_path_along_worst_axis_1e-16_ohm_m2": 20.7}, "structure": {"cell": {"a": 3.184, "c": 9.836}, "sites": [["Ta", "4e", 0, 0, 0.3406], ["Tc", "2a", 0, 0, 0]], "relaxed_in": "r²SCAN", "starting_structure": "a calculated one from the Alexandria database"}, "ground_state": {"method": "r²SCAN", "program": "dft", "energy_above_hull_meV_per_atom": 0, "magnetic_order": "none"}, "notes_on_the_results": {"notes": ["The plasma frequency is 6.37 eV in the ab plane and 4.39 along c, with a root mean square of 5.78. On their own k-mesh, these sums have 0.34 states per eV and atom at the Fermi level.", "The resistivity times λ is 9.95 × 10⁻¹⁶ Ω m² in the ab plane and 20.7 along c, with a harmonic mean of 12.0."]}, "run_times": {"this_property": ["r²SCAN single point with band energies, 3 runs (3 atoms, 864 k-points): from 8 s (bands at 153 k-points) to 14 s (bands at 320 k-points) on 4 vCPUs (Intel Xeon), summing to 33 s.", "BoltzTraP2, band interpolation and Boltzmann transport, 2 runs (3 atoms, 4 bands): 10 s (153 irreducible k-points) and 10 s (330 irreducible k-points) on 4 vCPUs (Intel Xeon).", "Together these used 3.5 vCPU-minutes."]}}